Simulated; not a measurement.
{"step": "SiCl2I* → SiClI* + Cl*", "face": "δ-Ni₂Si(100)", "about": "Part of a network of reactions for the thermal atomic layer deposition of Ni2Si on itself. The slab was cut from the crystal at rev-vdW-DF2's lattice (a = 5.016, b = 3.715, c = 7.040 Å), and is 6.9 Å thick, with its lowest 44% of atoms held and Ni outermost. In rev-vdW-DF2 it had the lowest surface energy, by only 1 to 3%, of 57 endings of 9 low-index faces that aren't polar, each in its smallest cell, at chemical potentials midway between those of the film's equilibria with its two neighbouring solids. In rev-vdW-DF2's tests of this slab with Cl, CO and an adatom, a finer k-mesh than the energies' moved an energy of adsorption by up to 0.007 eV (0.5%), a wider cell (where the site was the same) by 0.009 eV (0.7%), and more held layers by 0.07 eV (5.0%), where the percentages are of those energies' mean size. The film is taken to be this form of the crystal, though it may grow in another, or be amorphous.", "method": "Plane-wave PAW DFT in our DFT code. rev-vdW-DF2 made the structures and vibrations, from starts that learned potentials proposed, and r²SCAN+rVV10, optB88-vdW and RPBE are single points on those structures. optB88-vdW is close kin to rev-vdW-DF2, so their agreement shows little, and RPBE has no dispersion, so it binds large fragments too weakly. A star marks what is adsorbed. Each fragment is alone in its cell on a clean face, where a film that grows is crowded and rough. Energies are electronic, with no zero-point energy unless they say so. The slab is Ni48Si24, with its lowest 32 atoms held, in a cell of 1.05 nm² by 22.5 Å, with a dipole correction. Its k-mesh is 2×2 shifted for structures and 3×3 for energies, which are extrapolated from a Gaussian smearing of 0.2 eV. Each energy had a search for lower electronic states. rev-vdW-DF2's also tested for a magnet, and the other methods have spin only where it found one. Wavenumbers are with the slab held still, so by the reduced mass the stretch of a bond to one of its atoms is too low, by up to about half where that atom is much the lighter. Reactants and products are each at their lowest found, and apart, from runs that aren't among those timed here. Atoms count as bonded within 1.22 times the sum of their covalent radii plus 0.1 Å, and hollows of different stacking aren't told apart.", "search": "The learned potential PET-MAD began 18 scans and 40 guesses with the bonds half made, and refined the lowest, which it also tried at 24 other places. Another learned potential climbed from 32 copies of the lowest tops. DFT tried 3 of the lowest paths, and a lower one may exist. Moves between sites and conformers are taken to be faster than the step. One calculator jumped between all these structures, which is the likely cause of any warning on its trajectory's energy.", "known_errors": ["Against 15 barriers of small molecules on Ru, Rh, Ir and NiAl, derived from measurements (three are those of functionals that match molecular beams, one of them RPBE), the mean absolute error was 0.41 eV (46% of the mean size) in rev-vdW-DF2, 0.50 (55%) in r²SCAN+rVV10, 0.35 (39%) in optB88-vdW and 0.16 (18%) in RPBE. On average rev-vdW-DF2 put the 7 from the gas 0.56 eV (77%) too low, the 5 splittings on the surface 0.29 eV (31%) too low and the 3 recombinations 0.28 eV (22%) too high. In rev-vdW-DF2, 29 differences between them of over 0.2 eV (0.87 on average) were 58% off, and 86% had the right sign. So rev-vdW-DF2 missed our pass mark (0.2 eV and 25%, with differences under 50% off and 85% right in sign). RPBE met it. Trends between faces are barely tested. No measured case had a halogen, a precursor or a large ligand, or was on Mo or a silicide.", "A random 162 steps were searched again on PET-MAD alone, about three times as hard and from another seed. In rev-vdW-DF2 its top was over 0.1 eV lower (about 14% of a typical barrier) in 24, and that much higher in 11. Only 10 of the lower ones were converged saddles that lead to the products, and those were at most 0.5 eV lower.", "As a test of the program alone, VASP made r²SCAN+rVV10 single points on the same structures for 1099 steps of smaller fragments without spin. Its barriers differed from our DFT code's by a mean 0.004 eV (0.6% of their mean size), and by at most 0.03."], "outcome": "The top is a saddle that was converged on DFT's forces, with a negative curvature along its mode. DFT relaxations from its two sides gave the structures before and after it. Those could stop at 0.05 eV/Å, so either may be a shelf and no true minimum.", "top_above_the_reactants_eV": {"rev-vdW-DF2": 0.32, "r²SCAN+rVV10": 0.33, "optB88-vdW": 0.36, "RPBE": 0.27, "range": "0.09 eV, 28% of their mean size (0.04 eV without RPBE)"}, "rates": {"about": "By transition-state theory, at kT/h over the highest in free energy of the top and the two sides, with no tunnelling, diffusion or count of equivalent paths. Where two fragments meet, a constant is per site, and is to be multiplied by both coverages. The adsorbate's atoms vibrate harmonically on a rigid slab, with imaginary modes and those under 50 cm⁻¹ raised to that, which understates the entropy of what is loosely bound.", "°C": [200, 300, 400], "forward": {"rev-vdW-DF2_zero_point_change_to_the_top_eV": -0.02, "rev-vdW-DF2_prefactor_over_the_top_at_300_°C_per_s": "6.2e+12", "log10_rate_constant_per_s": {"rev-vdW-DF2": [9.5, 10.1, 10.5], "r²SCAN+rVV10": [9.4, 10.0, 10.4], "optB88-vdW": [9.1, 9.8, 10.3], "RPBE": [10.1, 10.6, 10.9], "range": [1.0, 0.8, 0.6], "range_without_RPBE": [0.4, 0.3, 0.2]}}, "backward": {"rev-vdW-DF2_zero_point_change_to_the_top_eV": 0.0, "rev-vdW-DF2_prefactor_over_the_top_at_300_°C_per_s": "2.6e+12", "log10_rate_constant_per_s": {"rev-vdW-DF2": [6.4, 7.5, 8.2], "r²SCAN+rVV10": [5.0, 6.3, 7.2], "optB88-vdW": [7.0, 8.0, 8.7], "RPBE": [6.9, 7.9, 8.5], "range": [2.0, 1.7, 1.5], "range_without_RPBE": [2.0, 1.7, 1.5]}}}, "in_rev-vdW-DF2": {"apart": {"SiCl2I*": "Cl to 1 Ni; Si to 2 Ni; I to 2 Ni", "Cl*": "Cl to 2 Ni", "SiClI*": "Si to 3 Ni and 1 Si; I to 2 Ni"}, "along_the_path": {"before": {"eV_against_the_top_on_the_structures_mesh": -0.28, "parting_Si2–Cl3_Å": 2.19, "bonded": "Si to 2 Ni; Cl to 1 Ni; I to 2 Ni"}, "top": {"eV_against_the_top_on_the_structures_mesh": 0.0, "parting_Si2–Cl3_Å": 2.89, "bonded": "Si to 2 Ni; Cl to 1 Ni; I to 2 Ni"}, "after": {"eV_against_the_top_on_the_structures_mesh": -0.19, "parting_Si2–Cl3_Å": 3.54, "bonded": "Si to 2 Ni; Cl to 1 Ni and 1 Si; I to 2 Ni"}}, "at_the_top": {"bonds_to_the_slab_Å": {"Si2–Ni(s)": [2.18, 2.26], "Cl3–Ni(s)": [2.2], "I4–Ni(s)": [2.59, 2.69]}, "own_bonds_Å": {"Cl1–Si2": 2.06, "Si2–I4": 2.7}, "bader_charge_e": -0.16, "bader_charges_e": {"Cl1": -0.71, "Si2": 1.27, "Cl3": -0.51, "I4": -0.21}, "work_function_eV": {"clean": 4.95, "with_it": 5.12}, "d_band_centre_of_the_bonded_atoms_when_clean_eV": -1.48, "largest_move_of_a_slab_atom_Å": 0.48, "wavenumbers_cm-1": "78i 49 57 58 79 92 105 159 206 268 283 548", "structure_Å": "Cl1 0.00 0.00 3.29; Si2 0.24 -0.93 1.47; Cl3 -1.92 -2.76 2.05; I4 2.05 -2.86 2.03; Ni(s) 0.38 -0.04 -0.51; Ni(s) -1.33 -1.85 0.13; Ni(s) 3.05 -2.55 -0.45; Ni(s) 1.30 -4.34 0.04"}}, "run_times": ["a search for a fragment's poses with the learned potential PET-MAD (76 atoms): 412 s on 16 vCPUs (Intel Xeon).", "a search for a step's saddles with the learned potential PET-MAD (76 atoms): 630 s on 16 vCPUs (AMD EPYC).", "rev-vdW-DF2 search for a saddle and its ends in our DFT code, with the learned potential PET-MAD choosing the steps (76 atoms): 472 s on 16 vCPUs (AMD EPYC).", "rev-vdW-DF2 relaxation of a slab in our DFT code (72 atoms): 23 s on 16 vCPUs (AMD EPYC).", "rev-vdW-DF2 single point on a slab in our DFT code, with a search for lower electronic states, 3 runs (72 to 76 atoms): 21 to 364 s each on 16 vCPUs (AMD EPYC, Intel Xeon).", "r²SCAN+rVV10 single point on a slab in our DFT code, with a search for lower electronic states, 2 runs (72 to 76 atoms): 89 to 580 s each on 16 vCPUs (AMD EPYC, Intel Xeon).", "optB88-vdW single point on a slab in our DFT code, with a search for lower electronic states, 2 runs (72 to 76 atoms): 32 to 120 s each on 16 vCPUs (AMD EPYC, Intel Xeon).", "RPBE single point on a slab in our DFT code, with a search for lower electronic states, 2 runs (72 to 76 atoms): 26 to 39 s each on 16 vCPUs (AMD EPYC).", "searches for saddles and their ends with a learned potential, and not DFT (76 atoms): 11 s on one shared H100.", "rev-vdW-DF2 force constants of an adsorbate by finite differences in our DFT code (76 atoms): 494 s on 16 vCPUs (Intel Xeon)."]}